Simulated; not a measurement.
{"formula": "Ge3Te2Se", "space_group": "P3m1", "property": "lattice thermal conductivity", "of": {"temperature_K": 600}, "method": {"name": "the phonons' Boltzmann equation with three-phonon, four-phonon and isotope scattering, and wave-like tunnelling between branches, on forces from r²SCAN+rVV10", "program": "The DFT code, phono3py 4.13 and FourPhonon 1.3, with our own scripts for the force constants", "known_error": "In our test of r²SCAN near 300 K on 7 crystals with such strongly damped phonons, it was typically a factor of 1.4 from the measured value, and mostly too low."}, "notes": ["Te and Se are ordered here on sites with like surroundings, over which a real sample may mix them at random. The conductivity is the ordered model's. Scattering by disorder is left out, so the disordered alloy's may be several times lower, above all where it mixes unlike masses.", "The conductivity is a mean over directions, for the perfect lattice as it is at 0 K, whether or not that survives to this temperature.", "The force constants were fitted to the forces in 186 randomly displaced supercells, with Born charges found by perturbation theory with r²SCAN.", "The strongest bonds set the cubic forces' share, which says little of a loosely held atom.", "The carriers' medians are weighted by the heat that each mode carries, and that of the free path needn't be the product of the other two. These medians follow whichever modes still carry the heat, so more scattering can raise them.", "Branches are counted from the lowest at each wavevector.", "The phonons' mesh has 2,023 wavevectors, and a listed mode's share of the heat is that of all its equivalent wavevectors together. The modes nearest Γ also stand for the longer waves that the mesh misses, so their shares, and those of the lowest frequencies, depend on the mesh. The four-phonon rates are sampled at random, so the lifetime and share of a mode that is scattered mostly that way can be far off.", "Tunnelling between branches is in the conductivity, and is left out of the shares of the heat and of the medians.", "The grains' walls are taken to scatter every phonon. The values by axis within one grain have the bulk crystal's tunnelling.", "An element's sites are numbered in the order in which the structure lists them.", "Wavevectors q are in the reciprocal axes of the conventional cell.", "The values leave out spin–orbit coupling.", "The remaining notes are on the crystal's structure and ground state.", "Without spin–orbit coupling, a narrow gap in r²SCAN+rVV10 of a compound of Sb, Te, Hg or Tl can be too wide as well as too narrow.", "With spin–orbit coupling a gap in r²SCAN+rVV10 is usually too narrow, so it needn't be nearer the real one than the gap without."], "caution": "Some of these results are doubtful; see the notes after them.", "structure": {"cell": {"a": 4.093, "c": 10.596}, "sites": [["Ge", "1a", 0, 0, 0], ["Ge", "1b", "1/3", "2/3", 0.309], ["Ge", "1c", "2/3", "1/3", 0.6558], ["Te", "1a", 0, 0, 0.4506], ["Te", "1b", "1/3", "2/3", 0.797], ["Se", "1c", "2/3", "1/3", 0.1179]], "relaxed_in": "r²SCAN+rVV10", "starting_structure": "a calculated one from the Open Quantum Materials Database"}, "values": {"conductivity_W_per_m_K": 1.1, "conductivity_by_axis_W_per_m_K": {"a": 1.2, "b": 1.2, "c": 0.67}, "isotopically_pure_conductivity_W_per_m_K": 1.1, "conductivity_in_100_nm_grains_W_per_m_K": 0.98, "conductivity_by_axis_within_one_100_nm_grain_W_per_m_K": {"a": 1.2, "b": 1.2, "c": 0.61}, "frequency_below_which_heat_is_carried_in_100_nm_grains_cm-1": {"50%": 53, "90%": 123}, "percent_of_heat_by_the_lowest_three_branches_in_100_nm_grains": 57, "lattice_thermal_diffusivity_mm2_per_s": 0.66, "isochoric_heat_capacity_MJ_per_m3_K": 1.61, "heat_carriers": {"median_free_path_nm": 4.5, "median_speed_km_per_s": 1.7, "median_lifetime_ps": 2.5, "percent_of_heat_capacity_that_carries_half_the_heat": 3.3}, "frequency_below_which_heat_is_carried_cm-1": {"50%": 50, "90%": 112}, "percent_of_heat_by_frequency_cm-1": {"0 to 20": 13, "20 to 40": 23, "40 to 60": 28, "60 to 80": 19, "80 to 100": 6, "100 to 120": 1, "120 to 140": 3, "140 to 160": 3, "over 160": 3}, "percent_of_heat_by_branch": {"1": 23, "2": 19, "3": 18, "4": 8, "5": 6, "6": 5, "7 to 18": 21}, "modes_that_carry_the_most_heat": [{"branch": 3, "at": "q = (1/17, 0, 0)", "equivalent_wavevectors": 6, "frequency_cm-1": 23, "speed_km_per_s": 4.3, "lifetime_ps": 7.7, "percent_of_heat": 2.8}, {"branch": 1, "at": "q = (1/17, 0, 0)", "equivalent_wavevectors": 6, "frequency_cm-1": 13, "speed_km_per_s": 2.7, "lifetime_ps": 16, "percent_of_heat": 2.3}, {"branch": 2, "at": "q = (1/17, 0, 0)", "equivalent_wavevectors": 6, "frequency_cm-1": 13, "speed_km_per_s": 2.5, "lifetime_ps": 18, "percent_of_heat": 2.3}, {"branch": 3, "at": "q = (0, 1/17, 1/7)", "equivalent_wavevectors": 6, "frequency_cm-1": 25, "speed_km_per_s": 3.4, "lifetime_ps": 8.9, "percent_of_heat": 1.6}, {"branch": 1, "at": "q = (0, 1/17, 1/7)", "equivalent_wavevectors": 6, "frequency_cm-1": 14, "speed_km_per_s": 2.8, "lifetime_ps": 12, "percent_of_heat": 1.5}, {"branch": 3, "at": "q = (0, 0, 1/7)", "equivalent_wavevectors": 2, "frequency_cm-1": 13, "speed_km_per_s": 2.9, "lifetime_ps": 29, "percent_of_heat": 1.4}, {"branch": 3, "at": "q = (1/17, 0, 1/7)", "equivalent_wavevectors": 6, "frequency_cm-1": 32, "speed_km_per_s": 4.2, "lifetime_ps": 4.3, "percent_of_heat": 1.2}, {"branch": 2, "at": "q = (1/17, 1/17, 1/7)", "equivalent_wavevectors": 12, "frequency_cm-1": 25, "speed_km_per_s": 3.1, "lifetime_ps": 4.7, "percent_of_heat": 1.2}], "heat_capacity_weighted_anharmonic_linewidth_percent_of_frequency": 6.7, "cubic_forces_at_classical_thermal_displacements_percent_of_harmonic": 30, "four_phonon_percent_of_heat_carrying_phonons_scattering": 19, "tunnelling_percent_of_conductivity": 23}, "ground_state": {"method": "r²SCAN+rVV10", "program": "dft", "energy_above_hull_meV_per_atom": 45, "magnetic_order": "none"}, "notes_on_the_results": {"notes": ["The conductivity would be 23% higher without four-phonon scattering, and 3% lower in the relaxation-time approximation.", "Our own correction for the longest sound waves, which phono3py's mesh samples poorly, gives 5% of the conductivity.", "Tunnelling isn't calculated again for the mean values without four-phonon scattering, with one isotope of each element and in grains, but is held at 0.24 W/(m K).", "By the fitted force constants, the lowest optical mode at Γ is 54 cm⁻¹, moving the atoms mostly perpendicular to c, with 50% of its kinetic energy on Ge (27% on Ge2 and 16% on Ge1) and 44% on Te (35% on Te1); and the lowest mode of the waves that double the cell, at A, is 32 cm⁻¹, moving the atoms mostly perpendicular to c, with 55% of its kinetic energy on Te (32% on Te2 and 23% on Te1) and 43% on Ge (23% on Ge3 and 18% on Ge2). Under 40 cm⁻¹ the fit can be off by tens of cm⁻¹, and can hide a weak instability.", "At 600 K its phonons are strongly damped. Heat then also shifts their frequencies, which is left out, and can change the value by a third or more.", "A separate calculation of its harmonic spectrum, by frozen waves, found no imaginary mode at its own wavevectors.", "The remaining notes are on the crystal's structure and ground state.", "Learned potentials relaxed some other structures of this formula and put them higher, and DFT didn't calculate them, so one may still be lower."]}, "run_times": {"this_property": ["Drawing of randomly displaced supercells: 1 s on 4 vCPUs (Intel Xeon).", "r²SCAN+rVV10 single point, 188 runs: from 9 s (30 atoms, 8 k-points) to 37 s (30 atoms, 36 k-points) on 16 vCPUs (AMD EPYC), summing to 59 min.", "r²SCAN+rVV10 single point, 2 runs (18 atoms, 18 k-points): 17 to 23 s each on 4 vCPUs (AMD EPYC).", "r²SCAN DFPT permittivity and Born charges with their ground state (6 atoms, 243 k-points, 1,125-point k-mesh for the density and further k-points of its own for the field's response): 3.2 min on 16 vCPUs (AMD EPYC).", "phono3py and FourPhonon, phonon Boltzmann transport with three-phonon scattering and randomly sampled four-phonon processes, after a fit of force constants to given forces (6 atoms, 2,023 three-phonon q-points): 3.5 min on 16 vCPUs (AMD EPYC).", "Together these used 18 vCPU-hours."]}}